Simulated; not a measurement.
{"formula": "MnSiO3", "space_group": "C2/c", "property": "surface energy and band edges", "of": {"face": "(0 1 0)", "termination": "MnO2, with Mn at 1.28 Å beneath it as cut"}, "method": {"name": "r²SCAN+U (U = 1.7 eV on Mn) on a slab, with HSE06 for the band edges that are marked so", "program": "dft", "known_error": "Magnets with a gap are untested, and on ten faces of other crystals ionisation energies were on average 0.8 eV too low in r²SCAN and 0.4 eV off in HSE06, and up to 1.7 and 1.1 too low. No slab in those tests had a U."}, "notes": ["The slab was started in the crystal's magnetic order, and no other was tried at the face.", "The band edges are the crystal's own, and leave out the face's states in the gap.", "The moments are sizes, for each element's outermost atoms, however deep those lie. Each is within a sphere whose radius is about 0.4 of its atom's shortest bond, so a change in that bond at the face changes the value by that alone.", "The cut parts a slightly buckled plane of atoms, and a face that ends in the whole plane can have very different values.", "The cut breaks 15.9 Mn–O (2.14 Å) bonds per nm², for the two new faces together.", "With a U, the d or f electrons at a face may have several states, and no other was sought.", "The slab is bare and stoichiometric. A learned potential (PET-OMat) chose its cut and starting positions, from which r²SCAN+U relaxed it, with its middle held. A reconstruction may have been missed.", "The remaining notes are on the crystal's structure and ground state.", "In our tests on oxides of divalent Mn or Ni, the gap in r²SCAN with a U was mostly too narrow, by up to 1.8 eV.", "r²SCAN+U can choose the wrong magnetic order, or give one to a crystal that really has none."], "caution": "The crystal's structure or ground state is in some doubt; see the notes after the results.", "structure": {"cell": {"a": 9.917, "b": 9.253, "c": 5.362, "beta": 109.28}, "sites": [["Mn", "4e", 0, 0.1018, 0.25], ["Mn", "4e", 0, 0.742, 0.25], ["Si", "8f", 0.2022, 0.4142, 0.2308], ["O", "8f", 0.1245, 0.0892, 0.661], ["O", "8f", 0.1258, 0.2611, 0.1393], ["O", "8f", 0.1477, 0.4832, 0.4637]], "relaxed_in": "r²SCAN+U (U = 1.7 eV on Mn)", "starting_structure": "a calculated one from the Materials Project", "slab": {"atoms": 100, "thickness_A": 23.1, "surface_cell": {"a": 5.36, "b": 9.59, "gamma": 102.6}}}, "values": {"surface_energy_J_per_m2": 0.92, "ionisation_energy_eV": 5.9, "electron_affinity_eV": 2.68, "ionisation_energy_hse06_eV": 6.55, "electron_affinity_hse06_eV": 2.32, "gap_at_face_eV": 3.12, "empty_surface_states_below_conduction_bottom_eV": 0.1, "tensile_surface_stress_averaged_over_directions_N_per_m": 1.7, "outer_atoms_move_out_from_slab_middle_A": {"Mn": -0.26, "O": -0.07}, "moment_within_spheres_of_topmost_atoms_μB": {"Mn": 3.9}, "their_moment_within_spheres_in_the_crystal_μB": {"Mn": 4.11}}, "ground_state": {"method": "r²SCAN+U", "program": "dft", "energy_above_hull_meV_per_atom": 5, "magnetic_order": "antiferromagnetic"}, "notes_on_the_results": {"notes": ["The remaining notes are on the crystal's structure and ground state.", "The crystal lies 5 meV per atom above another structure of this formula, a measured one (COD 1544673) in space group P-1."]}, "run_times": {"this_property": ["The learned potential PET-OMat, first guess at the structure, which DFT may not use (20 atoms): 7 s on 4 vCPUs (AMD EPYC).", "The learned potential PET-OMat, screening and relaxations of candidate slabs, 3 runs (at most 96 atoms): from 1.7 min (1 face) to 8.6 min (14 faces) on 16 vCPUs, summing to 12 min.", "r²SCAN+U relaxation in a fixed cell, 6 runs (spin-polarised, cell with vacuum): from 46 s (60 atoms, 6 k-points, 6 steps) to 3.4 min (80 atoms, 9 k-points, 11 steps) on 16 vCPUs, summing to 9.2 min.", "r²SCAN+U single point, 5 runs (spin-polarised): from 21 s (20 atoms, 45 k-points) to 2.0 min (60 atoms, 12 k-points, cell with vacuum) on 4 vCPUs, summing to 6.5 min.", "r²SCAN+U single point, 6 runs (spin-polarised, cell with vacuum): from 23 s (40 atoms, 6 k-points) to 87 s (80 atoms, 9 k-points) on 16 vCPUs (AMD EPYC), summing to 5.2 min.", "r²SCAN+U single point with band energies, 3 runs (spin-polarised, cell with vacuum): from 2.4 min (60 atoms, 12 k-points, bands at 29 k-points) to 3.0 min (80 atoms, 9 k-points, bands at 20 k-points) on 16 vCPUs (AMD EPYC), summing to 8.2 min.", "r²SCAN+U single point with band energies, 2 runs (20 atoms, bands at 1 k-point, spin-polarised): 17 s (24 k-points) and 25 s (36 k-points) on 4 vCPUs (AMD EPYC).", "HSE06 single point with band energies (20 atoms, 24 k-points, bands at 1 k-point, spin-polarised): 55 s on 16 vCPUs (AMD EPYC).", "HSE06 single point, 2 runs (6 k-points, spin-polarised, cell with vacuum): 12 min (40 atoms) and 47 min (60 atoms) on 16 vCPUs (AMD EPYC).", "Together these used 26 vCPU-hours.", "These runs were for 3 cuts of its faces together."]}}